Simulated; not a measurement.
{"material": "LaB₆ on Si(110)", "family": "metallic compounds on silicon and germanium", "design": {"semiconductor": "Si", "face": "(110)", "contact": "LaB6"}, "name": "LaB₆ on Si(110)", "semiconductor": "Si", "semiconductor_face": "(110)", "contact": "LaB6", "contact_structure": "relaxed from COD 2104747", "contact_space_group": "Pm-3m", "spin": "none, so any magnetic order is left out", "terminating_element": null, "segregated_element": null, "method": "Periodic cells of alternating semiconductor and contact, each with two interfaces and its own orientation of the contact, which takes the strain. The learned potential PET-MAD chose each cell's endings and arrangement. Our DFT code then relaxed all but the semiconductor's middle in r²SCAN (PAW, 480 eV). A barrier joins r²SCAN's Fermi level to the bulk's HSE06 band edges through the electrostatic potential in that middle, with spin–orbit coupling in the valence edge. It and the interface energy are means of the cell's two interfaces. The interface energy is against the bulk semiconductor and the strained contact, whose strain energy is the learned potential's, at the chemical potentials given, which are in the middle of any range that is left free, and against the pure element for any added atoms. That with no reservoir has each cell at the potentials that favour it least, of those that the two crystals allow. A relaxation has settled once its forces are under 0.12 eV/Å and the next step promises under 0.03 eV, or once they are under 0.35 eV/Å and two steps have gained under 0.03 eV.", "check_against_measurements": {"summary": "This method failed its comparison with measurements on such contacts. Against published barriers of 12 compound contacts on Si and Ge, half of them sputtered nitrides and most with one reading, it was 0.30 eV off (root mean square). The difference between two contacts was 0.36 eV off, which is worse than the 0.26 eV of predicting none, and had the right sign in only 7 of 18 pairs that differ by 0.2 eV or more. Three of the nitrides, including the worst miss, had an amorphous layer at the interface, which the calculation lacks, but it fails without them too. SiGe and interface energies are unchecked. So these values are this method's, and aren't known to be a real contact's.", "properties": {}}, "notes": ["with one cell, the barrier is that of the arrangement found, and another search could give a different one", "every interface is clean and at 0 K; the search lets the outer 3 to 4 Å of each crystal mix, which for a reactive metal can take up most or all of the contact, as that may be only 11 Å thick", "the search is short and can miss the lowest arrangement, and the barriers have no image lowering or band bending", "the k-mesh is shifted to leave out the zone's centre, so states at a band's very edge aren't sampled; a negative barrier means that the Fermi level lies in the band, and its size is rough", "VASP supplied the band edges' small steps from the k-mesh to the true extrema, and the spin–orbit shift"], "electron_barrier_eV": 0.16, "hole_barrier_eV": 0.96, "hse06_band_gap_eV": 1.12, "interface_energy_J_per_m2": 1.46, "interface_energy_with_no_reservoir_J_per_m2": 2.45, "values_are": "means over the cells", "cells_without_a_result": 0, "barrier_standard_error_eV": 0.14, "barrier_standard_error_is": "from the 0.14 eV by which such a contact's cells usually scatter", "chemical_potentials_against_the_elements_eV": {"Si": 0.0, "La": -2.2, "B": -0.37}, "cells": [{"contact_face": "(100)", "contact_strains_percent": [3.6, -2.4], "area_angstrom2": 104.6, "formula": "B109La24Si123", "electron_barrier_eV": 0.16, "hole_barrier_eV": 0.96, "interface_energy_J_per_m2": 1.46, "k_mesh": [4, 2, 1], "largest_force_eV_per_angstrom": 0.038, "relaxation_settled": true, "thickest_mixed_layer_angstrom": 0.0, "contact_atoms": 133, "contact_atoms_over_3.6_angstrom_from_the_semiconductors": 71, "structure_from_the_learned_potential": {"lattice_angstrom": [[-7.693, 5.44, 0.0], [-3.846, -10.879, 0.0], [1.905, -1.838, 37.337]], "species": ["B", "B", "B", "B", "B", "B", "B", "B", "B", "B", "B", "B", "B", "B", "B", "B", "B", "B", "B", "B", "B", "B", "B", "B", "B", "B", "B", "B", "B", "B", "La", "La", "La", "La", "La", "La", "B", "Si", "Si", "Si", "Si", "Si", "Si", "Si", "Si", "Si", "Si", "Si", "Si", "Si", "Si", "Si", "Si", "Si", "Si", "Si", "Si", "Si", "Si", "Si", "Si", "Si", "Si", "Si", "Si", "Si", "Si", "Si", "Si", "Si", "Si", "Si", "Si", "Si", "Si", "Si", "Si", "Si", "Si", "Si", "Si", "Si", "Si", "Si", "Si", "Si", "Si", "Si", "Si", "Si", "Si", "Si", "Si", "Si", "Si", "Si", "Si", "Si", "Si", "Si", "Si", "Si", "Si", "Si", "Si", "Si", "Si", "Si", "Si", "Si", "Si", "Si", "Si", "Si", "Si", "Si", "Si", "Si", "Si", "Si", "Si", "Si", "Si", "Si", "Si", "Si", "Si", "Si", "Si", "Si", "Si", "Si", "Si", "Si", "Si", "Si", "Si", "Si", "Si", "Si", "Si", "Si", "Si", "Si", "Si", "Si", "Si", "Si", "Si", "Si", "Si", "Si", "Si", "Si", "Si", "Si", "Si", "Si", "Si", "Si", "La", "La", "La", "La", "La", "La", "B", "B", "B", "B", "B", "B", "B", "B", "B", "B", "B", "B", "B", "B", "B", "B", "B", "B", "B", "B", "B", "B", "B", "B", "B", "B", "B", "B", "B", "B", "B", "B", "B", "B", "B", "B", "La", "La", "La", "La", "La", "La", "B", "B", "B", "B", "B", "B", "B", "B", "B", "B", "B", "B", "B", "B", "B", "B", "B", "B", "B", "B", "B", "B", "B", "B", "B", "B", "B", "B", "B", "B", "B", "B", "B", "B", "B", "B", "La", "La", "La", "La", "La", "La", "B", "B", "B", "B", "B", "B"], "cartesian_positions_angstrom": [[-3.652, -0.577, -14.516], [-9.788, -3.489, -14.508], [-8.071, -4.031, -14.481], [-5.368, -0.032, -14.493], [-3.667, -9.632, -14.491], [-2.081, 0.126, -14.494], [-4.236, -2.216, -14.493], [-9.204, -1.848, -14.487], [-5.585, 3.062, -14.457], [-7.856, -7.127, -14.455], [-2.312, -5.843, -14.465], [-3.435, -3.66, -14.47], [-0.387, -0.397, -14.456], [-4.004, -5.317, -14.455], [-5.362, -9.107, -14.458], [-6.168, -7.671, -14.432], [-1.743, -4.189, -14.455], [-7.273, 3.606, -14.435], [-7.509, -2.387, -14.449], [-5.929, -1.679, -14.458], [-5.582, -6.034, -14.429], [-7.858, 1.968, -14.43], [-6.173, 1.418, -14.42], [-7.268, -5.482, -14.417], [-4.756, -1.091, -13.254], [-8.682, -2.973, -13.244], [-0.952, 0.687, -13.218], [-2.873, -4.751, -13.169], [-6.708, 2.551, -13.146], [-6.73, -6.618, -13.143], [-3.922, 1.54, -12.606], [-9.519, -5.598, -12.601], [-7.828, -0.179, -12.521], [-5.609, -3.886, -12.52], [-3.816, -7.386, -12.485], [-1.929, -2.116, -12.484], [-2.87, -4.754, -11.507], [-4.648, -1.3, -11.285], [-8.805, -2.757, -11.277], [-4.787, -10.185, -11.233], [-6.67, -6.881, -11.112], [-6.758, 2.815, -11.116], [-6.72, -2.035, -10.411], [-6.215, -8.946, -9.95], [-7.224, 4.873, -9.947], [-1.799, -4.156, -9.916], [-3.947, -5.346, -9.918], [-4.027, 0.226, -9.626], [-9.412, -4.297, -9.624], [-5.971, 1.43, -9.426], [-7.468, -5.499, -9.424], [-5.783, -3.945, -9.334], [-7.658, -0.123, -9.335], [-1.947, -2.736, -7.923], [-3.809, -6.772, -7.926], [-9.638, -2.813, -7.754], [-3.81, -1.256, -7.753], [-5.736, -8.137, -7.763], [-7.716, 4.07, -7.762], [-5.786, 2.769, -7.563], [-7.666, -6.837, -7.562], [-5.712, -2.63, -7.46], [-7.734, -1.443, -7.463], [-5.704, -4.125, -5.692], [-5.776, 1.33, -5.73], [-1.953, -4.022, -5.858], [-5.742, -9.497, -5.81], [-9.648, -4.094, -5.775], [-3.81, 0.02, -5.772], [-7.681, -5.403, -5.727], [-0.024, -0.015, -5.807], [-3.802, -5.493, -5.857], [-7.747, 0.047, -5.693], [-3.846, -1.36, -3.846], [-7.693, -6.8, -3.846], [-7.693, 4.08, -3.846], [-3.846, -6.8, -3.846], [-7.693, -1.36, -3.846], [-5.77, -8.159, -3.846], [-5.77, -2.72, -3.846], [-9.616, -2.72, -3.846], [-1.923, -2.72, -3.846], [-5.77, 2.72, -3.846], [-5.77, -9.519, -1.923], [-5.77, -4.08, -1.923], [-9.616, -4.08, -1.923], [-1.923, -4.08, -1.923], [-5.77, 1.36, -1.923], [-3.846, -5.44, -1.923], [-3.846, 0.0, -1.923], [-7.693, 0.0, -1.923], [0.0, 0.0, -1.923], [-7.693, -5.44, -1.923], [-3.846, -6.8, 0.0], [-3.846, -1.36, 0.0], [-7.693, -1.36, 0.0], [-7.693, 4.08, 0.0], [-7.693, -6.8, 0.0], [-1.923, -2.72, 0.0], [-5.77, -8.159, 0.0], [-5.77, 2.72, 0.0], [-9.616, -2.72, 0.0], [-5.77, -2.72, 0.0], [-1.923, -4.08, 1.923], [-5.77, -9.519, 1.923], [-5.77, 1.36, 1.923], [-9.616, -4.08, 1.923], [-5.77, -4.08, 1.923], [0.0, 0.0, 1.923], [-3.846, -5.44, 1.923], [-7.693, -5.44, 1.923], [-7.693, 0.0, 1.923], [-3.846, 0.0, 1.923], [-7.693, 4.08, 3.846], [-3.846, -6.8, 3.846], [-7.693, -6.8, 3.846], [-7.693, -1.36, 3.846], [-3.846, -1.36, 3.846], [-9.616, -2.72, 3.846], [-1.923, -2.72, 3.846], [-5.77, -2.72, 3.846], [-5.77, 2.72, 3.846], [-5.77, -8.159, 3.846], [-9.566, -4.116, 5.701], [-1.932, -4.123, 5.724], [-5.799, -4.039, 5.848], [-5.762, 1.354, 5.79], [-5.801, -9.514, 5.787], [-7.669, -0.009, 5.786], [0.003, 0.04, 5.727], [-3.86, 0.0, 5.792], [-7.67, -5.486, 5.85], [-3.902, -5.406, 5.702], [-3.903, -6.878, 7.494], [-9.568, -2.653, 7.497], [-7.685, 4.032, 7.55], [-1.94, -2.683, 7.552], [-3.854, -1.35, 7.736], [-5.773, 2.696, 7.738], [-7.652, -1.287, 7.777], [-5.82, -8.239, 7.78], [-7.723, -6.806, 7.88], [-5.753, -2.722, 7.876], [-3.69, -5.573, 9.364], [-9.782, -3.953, 9.372], [-2.006, -4.029, 9.416], [-7.61, 5.368, 9.422], [-1.825, 1.156, 9.665], [-7.797, 0.184, 9.669], [-5.145, -3.817, 9.965], [-8.331, -5.709, 9.97], [-3.434, -0.571, 9.954], [-6.177, 1.904, 9.957], [-2.9, -7.488, 10.499], [-3.072, -2.732, 11.076], [-6.548, 4.061, 11.079], [-6.667, -4.878, 11.322], [-4.825, 0.644, 11.302], [-8.48, -1.337, 11.329], [-4.994, -8.222, 11.335], [-7.655, -7.492, 12.656], [-5.818, -2.083, 12.653], [-9.547, -3.849, 12.665], [-3.912, -5.717, 12.673], [-1.915, -0.187, 12.64], [-7.707, 1.506, 12.643], [-6.707, 4.256, 13.155], [-2.919, -2.934, 13.154], [-4.81, 0.661, 13.284], [-6.744, -4.772, 13.304], [-8.612, -1.113, 13.306], [-4.863, -8.442, 13.309], [-7.869, 3.728, 14.434], [-1.758, -2.405, 14.434], [-11.135, -5.514, 14.447], [-2.337, -4.041, 14.449], [-4.025, -3.503, 14.479], [-9.448, -6.056, 14.481], [-3.446, -1.865, 14.466], [-6.182, 3.186, 14.472], [-9.79, -1.698, 14.529], [-3.682, -7.862, 14.532], [-5.376, 1.749, 14.519], [-4.252, -0.429, 14.522], [-7.873, -5.34, 14.546], [-5.603, -4.221, 14.546], [-9.225, -0.048, 14.534], [-4.246, -9.507, 14.539], [-5.379, -7.322, 14.57], [-7.3, -3.682, 14.568], [-8.096, -2.232, 14.572], [-6.178, -5.872, 14.569], [-5.945, 0.106, 14.561], [-3.679, 1.211, 14.566], [-7.517, -0.591, 14.577], [-5.954, -8.969, 14.582], [-4.813, 0.66, 15.781], [-2.875, -2.953, 15.701], [-8.676, -1.136, 15.792], [-6.739, -4.779, 15.79], [-4.795, -8.42, 15.796], [-6.751, 4.275, 15.704], [-5.755, -2.064, 16.669], [-3.827, -5.694, 16.654], [-9.606, -3.88, 16.651], [-7.681, -7.51, 16.672], [-1.905, -0.256, 16.646], [-7.683, 1.56, 16.65], [-4.813, 0.661, 17.468], [-2.881, -2.963, 17.414], [-8.669, -1.15, 17.47], [-6.737, -4.779, 17.464], [-4.803, -8.406, 17.478], [-6.744, 4.286, 17.421], [-5.372, 1.752, 18.707], [-3.447, -1.874, 18.674], [-9.219, -0.058, 18.706], [-7.294, -3.684, 18.703], [-5.369, -7.313, 18.716], [-11.142, -5.502, 18.684], [-5.948, 0.106, 18.712], [-4.022, -3.52, 18.671], [-9.795, -1.706, 18.716], [-7.87, -5.331, 18.702], [-5.945, -8.961, 18.716], [-7.871, 3.731, 18.68], [-3.678, 1.211, 18.715], [-1.756, -2.415, 18.678], [-7.527, -0.598, 18.709], [-5.6, -4.225, 18.695], [-3.678, -7.853, 18.723], [-9.451, -6.04, 18.684], [-4.256, -0.43, 18.709], [-2.334, -4.055, 18.68], [-8.103, -2.241, 18.71], [-6.177, -5.868, 18.708], [-4.254, -9.496, 18.718], [-6.18, 3.197, 18.685], [-4.816, 0.658, 19.962], [-2.898, -2.968, 19.916], [-8.66, -1.148, 19.953], [-6.726, -4.773, 19.941], [-4.811, -8.405, 19.969], [-6.738, 4.285, 19.927], [-5.753, -2.066, 20.801], [-3.836, -5.693, 20.801], [-9.606, -3.881, 20.788], [-7.683, -7.502, 20.756], [-1.906, -0.259, 20.747], [-7.678, 1.562, 20.788], [-4.818, 0.669, 21.662], [-2.906, -2.963, 21.601], [-8.66, -1.151, 21.639], [-6.722, -4.777, 21.617], [-4.814, -8.41, 21.666], [-6.738, 4.289, 21.62]]}, "structure_relaxed_in_r2scan": {"lattice_angstrom": [[-7.693, 5.44, 0.0], [-3.846, -10.879, 0.0], [1.913, -1.832, 37.325]], "species": ["B", "B", "B", "B", "B", "B", "B", "B", "B", "B", "B", "B", "B", "B", "B", "B", "B", "B", "B", "B", "B", "B", "B", "B", "B", "B", "B", "B", "B", "B", "La", "La", "La", "La", "La", "La", "B", "Si", "Si", "Si", "Si", "Si", "Si", "Si", "Si", "Si", "Si", "Si", "Si", "Si", "Si", "Si", "Si", "Si", "Si", "Si", "Si", "Si", "Si", "Si", "Si", "Si", "Si", "Si", "Si", "Si", "Si", "Si", "Si", "Si", "Si", "Si", "Si", "Si", "Si", "Si", "Si", "Si", "Si", "Si", "Si", "Si", "Si", "Si", "Si", "Si", "Si", "Si", "Si", "Si", "Si", "Si", "Si", "Si", "Si", "Si", "Si", "Si", "Si", "Si", "Si", "Si", "Si", "Si", "Si", "Si", "Si", "Si", "Si", "Si", "Si", "Si", "Si", "Si", "Si", "Si", "Si", "Si", "Si", "Si", "Si", "Si", "Si", "Si", "Si", "Si", "Si", "Si", "Si", "Si", "Si", "Si", "Si", "Si", "Si", "Si", "Si", "Si", "Si", "Si", "Si", "Si", "Si", "Si", "Si", "Si", "Si", "Si", "Si", "Si", "Si", "Si", "Si", "Si", "Si", "Si", "Si", "Si", "Si", "Si", "La", "La", "La", "La", "La", "La", "B", "B", "B", "B", "B", "B", "B", "B", "B", "B", "B", "B", "B", "B", "B", "B", "B", "B", "B", "B", "B", "B", "B", "B", "B", "B", "B", "B", "B", "B", "B", "B", "B", "B", "B", "B", "La", "La", "La", "La", "La", "La", "B", "B", "B", "B", "B", "B", "B", "B", "B", "B", "B", "B", "B", "B", "B", "B", "B", "B", "B", "B", "B", "B", "B", "B", "B", "B", "B", "B", "B", "B", "B", "B", "B", "B", "B", "B", "La", "La", "La", "La", "La", "La", "B", "B", "B", "B", "B", "B"], "cartesian_positions_angstrom": [[-3.664, -0.573, -14.51], [-9.791, -3.502, -14.502], [-8.076, -4.047, -14.504], [-5.38, -0.03, -14.51], [-3.663, -9.63, -14.507], [-2.1, 0.114, -14.509], [-4.25, -2.226, -14.511], [-9.204, -1.848, -14.506], [-5.586, 3.066, -14.489], [-7.868, -7.142, -14.486], [-2.318, -5.858, -14.493], [-3.442, -3.656, -14.496], [-0.4, -0.408, -14.456], [-4.017, -5.324, -14.467], [-5.362, -9.106, -14.454], [-6.171, -7.679, -14.444], [-1.744, -4.189, -14.47], [-7.284, 3.604, -14.447], [-7.506, -2.384, -14.471], [-5.949, -1.692, -14.476], [-5.574, -6.027, -14.458], [-7.882, 1.953, -14.463], [-6.186, 1.405, -14.446], [-7.268, -5.48, -14.443], [-4.788, -1.093, -13.261], [-8.666, -2.982, -13.254], [-0.962, 0.682, -13.221], [-2.882, -4.757, -13.188], [-6.71, 2.533, -13.166], [-6.745, -6.61, -13.162], [-3.921, 1.554, -12.628], [-9.536, -5.63, -12.623], [-7.827, -0.164, -12.54], [-5.622, -3.911, -12.535], [-3.807, -7.384, -12.502], [-1.95, -2.128, -12.501], [-2.886, -4.752, -11.514], [-4.684, -1.296, -11.288], [-8.773, -2.779, -11.284], [-4.796, -10.189, -11.255], [-6.676, -6.822, -11.144], [-6.778, 2.74, -11.147], [-6.728, -2.038, -10.371], [-6.208, -8.911, -9.958], [-7.251, 4.826, -9.959], [-1.842, -4.188, -9.888], [-3.92, -5.325, -9.886], [-3.997, 0.208, -9.616], [-9.458, -4.29, -9.616], [-5.952, 1.398, -9.424], [-7.502, -5.478, -9.424], [-5.782, -3.957, -9.297], [-7.675, -0.119, -9.297], [-1.944, -2.753, -7.916], [-3.822, -6.768, -7.917], [-9.659, -2.81, -7.74], [-3.8, -1.271, -7.737], [-5.731, -8.15, -7.754], [-7.728, 4.068, -7.754], [-5.796, 2.771, -7.572], [-7.662, -6.85, -7.572], [-5.714, -2.622, -7.442], [-7.747, -1.456, -7.443], [-5.707, -4.13, -5.688], [-5.776, 1.328, -5.734], [-1.963, -4.022, -5.852], [-5.744, -9.505, -5.802], [-9.647, -4.094, -5.771], [-3.811, 0.018, -5.77], [-7.685, -5.409, -5.734], [-0.018, -0.016, -5.803], [-3.808, -5.499, -5.853], [-7.754, 0.05, -5.688], [-3.846, -1.36, -3.846], [-7.693, -6.8, -3.846], [-7.693, 4.08, -3.846], [-3.846, -6.8, -3.846], [-7.693, -1.36, -3.846], [-5.77, -8.159, -3.846], [-5.77, -2.72, -3.846], [-9.616, -2.72, -3.846], [-1.923, -2.72, -3.846], [-5.77, 2.72, -3.846], [-5.77, -9.519, -1.923], [-5.77, -4.08, -1.923], [-9.616, -4.08, -1.923], [-1.923, -4.08, -1.923], [-5.77, 1.36, -1.923], [-3.846, -5.44, -1.923], [-3.846, 0.0, -1.923], [-7.693, 0.0, -1.923], [0.0, 0.0, -1.923], [-7.693, -5.44, -1.923], [-3.846, -6.8, 0.0], [-3.846, -1.36, 0.0], [-7.693, -1.36, 0.0], [-7.693, 4.08, 0.0], [-7.693, -6.8, 0.0], [-1.923, -2.72, 0.0], [-5.77, -8.159, 0.0], [-5.77, 2.72, 0.0], [-9.616, -2.72, 0.0], [-5.77, -2.72, 0.0], [-1.923, -4.08, 1.923], [-5.77, -9.519, 1.923], [-5.77, 1.36, 1.923], [-9.616, -4.08, 1.923], [-5.77, -4.08, 1.923], [0.0, 0.0, 1.923], [-3.846, -5.44, 1.923], [-7.693, -5.44, 1.923], [-7.693, 0.0, 1.923], [-3.846, 0.0, 1.923], [-7.693, 4.08, 3.846], [-3.846, -6.8, 3.846], [-7.693, -6.8, 3.846], [-7.693, -1.36, 3.846], [-3.846, -1.36, 3.846], [-9.616, -2.72, 3.846], [-1.923, -2.72, 3.846], [-5.77, -2.72, 3.846], [-5.77, 2.72, 3.846], [-5.77, -8.159, 3.846], [-9.561, -4.113, 5.698], [-1.93, -4.113, 5.731], [-5.793, -4.035, 5.835], [-5.754, 1.366, 5.8], [-5.789, -9.529, 5.773], [-7.667, 0.009, 5.776], [0.013, 0.033, 5.731], [-3.856, -0.003, 5.796], [-7.663, -5.48, 5.831], [-3.896, -5.403, 5.696], [-3.89, -6.871, 7.491], [-9.562, -2.651, 7.499], [-7.671, 4.038, 7.574], [-1.937, -2.679, 7.572], [-3.863, -1.356, 7.74], [-5.741, 2.723, 7.74], [-7.649, -1.285, 7.746], [-5.806, -8.229, 7.737], [-7.677, -6.777, 7.854], [-5.773, -2.733, 7.858], [-3.735, -5.546, 9.352], [-9.726, -3.989, 9.352], [-2.006, -4.054, 9.429], [-7.618, 5.408, 9.435], [-1.844, 1.207, 9.64], [-7.777, 0.156, 9.65], [-5.169, -3.778, 9.967], [-8.288, -5.752, 9.961], [-3.422, -0.567, 9.958], [-6.188, 1.932, 9.96], [-2.891, -7.493, 10.435], [-2.998, -2.754, 11.133], [-6.678, 4.081, 11.145], [-6.715, -4.794, 11.324], [-4.847, 0.632, 11.311], [-8.521, -1.334, 11.33], [-4.952, -8.217, 11.336], [-7.659, -7.472, 12.643], [-5.833, -2.084, 12.654], [-9.568, -3.869, 12.675], [-3.904, -5.692, 12.677], [-1.908, -0.207, 12.655], [-7.723, 1.525, 12.649], [-6.738, 4.258, 13.194], [-2.902, -2.936, 13.19], [-4.807, 0.665, 13.275], [-6.742, -4.778, 13.298], [-8.639, -1.118, 13.309], [-4.84, -8.44, 13.313], [-7.88, 3.716, 14.509], [-1.756, -2.392, 14.502], [-11.136, -5.506, 14.493], [-2.346, -4.052, 14.492], [-4.042, -3.516, 14.516], [-9.436, -6.044, 14.522], [-3.45, -1.858, 14.496], [-6.183, 3.181, 14.495], [-9.805, -1.709, 14.547], [-3.67, -7.849, 14.55], [-5.372, 1.754, 14.516], [-4.259, -0.43, 14.515], [-7.881, -5.346, 14.549], [-5.598, -4.215, 14.549], [-9.229, -0.042, 14.557], [-4.247, -9.514, 14.56], [-5.373, -7.314, 14.579], [-7.301, -3.675, 14.576], [-8.104, -2.244, 14.578], [-6.178, -5.883, 14.574], [-5.959, 0.1, 14.57], [-3.671, 1.226, 14.571], [-7.52, -0.587, 14.567], [-5.958, -8.968, 14.57], [-4.815, 0.662, 15.789], [-2.896, -2.95, 15.75], [-8.677, -1.137, 15.802], [-6.738, -4.78, 15.802], [-4.8, -8.419, 15.808], [-6.736, 4.273, 15.755], [-5.765, -2.063, 16.604], [-3.858, -5.679, 16.612], [-9.614, -3.884, 16.613], [-7.699, -7.498, 16.612], [-1.933, -0.251, 16.619], [-7.697, 1.58, 16.609], [-4.814, 0.661, 17.45], [-2.893, -2.963, 17.419], [-8.667, -1.151, 17.456], [-6.738, -4.779, 17.457], [-4.809, -8.404, 17.464], [-6.736, 4.287, 17.425], [-5.369, 1.763, 18.695], [-3.448, -1.865, 18.681], [-9.216, -0.05, 18.695], [-7.294, -3.679, 18.696], [-5.369, -7.306, 18.706], [-11.139, -5.494, 18.682], [-5.957, 0.099, 18.693], [-4.032, -3.528, 18.675], [-9.801, -1.713, 18.696], [-7.878, -5.339, 18.697], [-5.953, -8.969, 18.704], [-7.878, 3.722, 18.683], [-3.674, 1.226, 18.695], [-1.753, -2.401, 18.676], [-7.521, -0.588, 18.693], [-5.597, -4.215, 18.693], [-3.672, -7.842, 18.704], [-9.444, -6.028, 18.686], [-4.262, -0.438, 18.698], [-2.337, -4.063, 18.676], [-8.105, -2.25, 18.696], [-6.181, -5.878, 18.699], [-4.259, -9.507, 18.701], [-6.183, 3.189, 18.685], [-4.822, 0.662, 19.95], [-2.896, -2.968, 19.918], [-8.66, -1.15, 19.94], [-6.73, -4.774, 19.934], [-4.807, -8.406, 19.958], [-6.74, 4.288, 19.93], [-5.792, -2.036, 20.781], [-3.83, -5.703, 20.782], [-9.633, -3.856, 20.782], [-7.695, -7.517, 20.764], [-1.928, -0.232, 20.755], [-7.688, 1.555, 20.78], [-4.827, 0.675, 21.615], [-2.909, -2.958, 21.577], [-8.66, -1.149, 21.599], [-6.719, -4.783, 21.59], [-4.801, -8.414, 21.622], [-6.738, 4.29, 21.596]]}}], "notes_on_the_results": {"notes": ["the search could add or remove atoms at the chemical potentials given, as if from a reservoir, and the interface energy includes what that gained; had the two crystals been their only source, with pure elements left over, the same cells would give 2.45 J/m², or less if those elements reacted in turn"]}, "run_times": ["structure search with the learned potential PET-MAD, 2 runs (207 to 256 atoms): 865 to 1,986 s each on 16 vCPUs (AMD EPYC, Intel Xeon).", "r²SCAN relaxation in our DFT code (256 atoms): 352 s on 16 vCPUs (AMD EPYC).", "r²SCAN single point in our DFT code (256 atoms): 1,304 s on 16 vCPUs (Intel Xeon)."]}